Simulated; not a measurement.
{"formula": "InIrO4", "space_group": "P2_1/c", "property": "relaxed structure and formation energy", "method": {"name": "r²SCAN", "program": "Our DFT code, and our DFT code for spin–orbit coupling, in r²SCAN's locally collinear form", "known_error": "On oxides and halides in our tests, it missed measured formation enthalpies by 0.07 eV per atom and volumes by 1% on average. Its competing phases and elements may have used one too. Put on one zero, their energies agreed within 0.13 meV per atom in nine of ten, but about one magnetic run in fifty ended in another state."}, "notes": ["A learned potential took the relaxation's first steps, and DFT finished it. No distortion of lower symmetry was looked for, except any that an order of spins or orbitals brings, so the crystal may be unstable against one.", "The values with spin–orbit coupling rest on a further run, with no atom moved and the spins started along c. All the others leave it out. In our tests on six compounds, our DFT code and VASP differed by 0.01 eV per atom on average in the coupling's effect on the formation energy.", "The hull is built from a list of measured and predicted phases of these elements, in the same method. Most of those were relaxed by a learned potential and then loosely by DFT, which in a few left the potential's cell as it was.", "In our tests the cohesive energies of 22 transition metals missed by 0.4 eV per atom on average, and a compound carries its elements' errors in proportion.", "The states at the Fermi level are averaged over about 0.1 eV.", "A label such as O1 counts that element's sites, in the structure's order.", "The formation energy is relative to tetragonal In, fcc Ir and O₂ molecules.", "Our list of phases has no other structure of this formula, so none was compared.", "Without a U, r²SCAN can turn an insulating oxide or halide with moments into a metal.", "The magnetic orders were compared without spin–orbit coupling, which is strong on Ir, and can change which is lowest.", "r²SCAN can give a metal moments that are too large, or that the real one lacks, and can choose the wrong order."], "caution": "Some of these results are doubtful; see the notes after them.", "structure": {"cell": {"a": 5.741, "b": 4.683, "c": 5.545, "beta": 108.92}, "sites": [["In", "2a", 0, 0, 0], ["Ir", "2d", 0.5, 0, 0.5], ["O", "4e", 0.1693, 0.1601, 0.3713], ["O", "4e", 0.3709, 0.7104, 0.6739]], "relaxed_in": "r²SCAN", "before_relaxation": {"source": "a calculated one from the Open Quantum Materials Database", "space_group": "P2_1/c", "cell": {"a": 5.738, "b": 4.714, "c": 5.557, "beta": 108.42}, "sites": [["In", "2a", 0, 0, 0], ["Ir", "2d", 0.5, 0, 0.5], ["O", "4e", 0.167, 0.158, 0.3726], ["O", "4e", 0.3726, 0.7055, 0.6698]]}}, "values": {"formation_energy_eV_per_atom": -1.224, "energy_above_hull_meV_per_atom": 24, "cohesive_energy_eV_per_atom": 4.7, "band_gap_eV": 0.0, "states_at_fermi_level_per_eV_per_atom": 0.16, "unenhanced_sommerfeld_coefficient_mJ_per_K2_per_mol_of_atoms": 0.38, "density_g_per_cm3": 8.74, "volume_Å3_per_atom": 11.75, "magnetic_order": "antiferromagnetic", "kind_of_order_is_decided_in_this_method": true, "net_moment_μB_per_formula_unit": 0.0, "formation_energy_with_spin_orbit_eV_per_atom": -1.242, "band_gap_with_spin_orbit_eV": 0.0, "states_at_fermi_level_with_spin_orbit_per_eV_per_atom": 0.15, "dimensions_of_bonding": 3, "is_polar": false, "nearest_neighbours_Å": {"Ir–O": 1.94, "In–O": 2.11}, "neighbours": {"In": "6 O (4 at 2.11 and 2 at 2.26 Å) [InO₆ octahedron, angles 70 to 110°]", "Ir": "6 O (2 at 1.94, 2 at 1.95 and 2 at 1.98 Å) [IrO₆ octahedron, angles 80 to 100°]", "O1": "1 Ir at 1.95 Å and 2 In at 2.11 Å", "O2": "2 Ir at 1.94 and 1.98 Å (135° apart) and 1 In at 2.26 Å"}, "shortest_distances_of_other_pairs_Å": {"In–Ir": 3.28, "In–In": 3.63, "Ir–Ir": 3.63}, "lowest_mixture_of_other_formulas": [{"formula": "IrO2", "space_group": "P4_2/mnm", "share_of_atoms": 0.5, "formation_energy_eV_per_atom": -0.949, "structure_is_from": "the Materials Project"}, {"formula": "In2O3", "space_group": "Ia-3", "share_of_atoms": 0.417, "formation_energy_eV_per_atom": -1.851, "structure_is_from": "the Materials Project"}, {"formula": "O2", "space_group": "C2/m", "share_of_atoms": 0.083, "formation_energy_eV_per_atom": -0.028, "structure_is_from": "the Materials Project"}], "energy_above_that_mixture_meV_per_atom": 24}, "notes_on_the_results": {"notes": ["The relaxed crystal is itself among the listed phases, one from OQMD.", "It has no gap, as the valence and conduction bands overlap, by at least 0.24 eV.", "With spin–orbit coupling it has no gap, as the valence and conduction bands overlap by at least 0.07 eV. Without it there is none, as they overlap by at least 0.24 eV. The two overlaps come from different k-points, so a change in them needn't all be the coupling's.", "By the formula's charges, its Ir has four 5d electrons, and in an octahedron spin–orbit coupling usually leaves such an ion with no moment (J = 0). So the real crystal may well have no moments on Ir, and no order of them. In our tests K₂OsBr₆ and Ba₂YIrO₆ kept their moments even with the coupling, though both are really non-magnetic (Warzanowski et al., doi:10.1103/PhysRevB.108.125120, 2023; and Hammerath et al., arXiv:1707.06027, 2017).", "The spins' common axis was held where it started, and another may be lower in energy.", "With spin–orbit coupling, Ir's spin density can point many ways within each atom, and r²SCAN has no unique form for that. The run with it takes the locally collinear form, which follows the spin's direction at each point. The gap and Ir's spin can depend strongly on that choice, and on the code. The projected form, which is our DFT code's default and takes only the spin along one axis, tends to give narrower gaps, and the multicollinear form wider ones. None is known to be the most accurate. We haven't tested this form's energies or densities of states against another code."]}, "run_times": {"relaxation_and_ground_state": ["The learned potential PET-MAD, first guess at the structure, which DFT may not use (12 atoms): 10 s on 4 vCPUs (Intel Xeon).", "Our DFT code, r²SCAN single point, 2 runs (12 atoms): 11 s (200 k-points, light settings) and 18 s (64 k-points, spin-polarised) on 4 vCPUs (AMD EPYC).", "Our DFT code, r²SCAN single point, 16 runs (spin-polarised): from 7 s (12 atoms, 192 k-points, light settings) to 22 s (24 atoms, 324 k-points) on 16 vCPUs (AMD EPYC), summing to 3.5 min.", "Our DFT code, r²SCAN relaxation, 3 runs (spin-polarised): from 22 s (12 atoms, 256 k-points, 6 steps) to 45 s (24 atoms, 147 k-points, 7 steps) on 16 vCPUs (AMD EPYC), summing to 89 s.", "Our DFT code, r²SCAN single point with band energies, 2 runs (24 atoms, 324 k-points, spin-polarised): 25 s (bands at 21 k-points) and 50 s (bands at 240 k-points) on 16 vCPUs (AMD EPYC).", "Our DFT code, r²SCAN single point with band energies (24 atoms, 64 k-points, bands at 13 k-points, with the density of states on a finer mesh, spin-polarised): 56 s on 16 vCPUs (Intel Xeon).", "Our DFT code, r²SCAN+SOC single point with band energies (24 atoms, 64 k-points, bands at 13 k-points, with a search for the band edges over many further k-points, with the density of states on a finer mesh): 7.1 min on 16 vCPUs (Intel Xeon).", "Together these used 3.9 vCPU-hours."]}}